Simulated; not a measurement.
{"formula": "NiIr2InB", "space_group": "P4/mmm", "property": "Bader charges", "method": {"name": "r²SCAN, with Bader's analysis of the density", "program": "our DFT code", "known_error": "In our tests on over 100 crystals, our DFT code's and VASP's mean charges of an element differed by 0.01 e in the median, and by about 0.3 e at most, in perchlorates, where our DFT code's match a calculation with all the electrons."}, "notes": ["A Bader charge is not an oxidation state: in a salt it's usually smaller, and in an alloy it also counts how the atoms share the space.", "Our own script averages the atoms' charges, and gives any maximum of the density on a bond between two like atoms of a non-metal or metalloid to those atoms.", "Electrons between the atoms, as in an electride, count as an atom's unless the density has a maximum there.", "The values leave out spin–orbit coupling."], "values": {"mean_charges_e": {"Ni": 0.19, "Ir": -0.57, "In": 0.99, "B": -0.05}, "mean_basin_volumes_Å3": {"Ni": 11.1, "Ir": 17.9, "In": 14.2, "B": 6.0}}, "structure": {"cell": {"a": 4.123, "c": 3.947}, "sites": [["Ni", "1a", 0, 0, 0], ["Ir", "2e", 0, 0.5, 0.5], ["In", "1c", 0.5, 0.5, 0], ["B", "1b", 0, 0, 0.5]], "relaxed_in": "r²SCAN", "starting_structure": "a calculated one from the Alexandria database"}, "ground_state": {"method": "r²SCAN", "program": "our DFT code", "energy_above_hull_meV_per_atom": 56, "magnetic_order": "none"}, "run_times": {"this_property": ["Our DFT code, r²SCAN single point with Bader charges (5 atoms, 1,296 k-points): 23 s on 4 vCPUs (AMD EPYC)."]}}